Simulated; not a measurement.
{"reaction": "AlMeCl2(CO) → AlMeCl2 + CO", "what": "Loss of CO from carbonyldichloro(methyl)aluminium as a neutral molecule, in the gas", "ligands": {"Me": "methyl", "CO": "carbonyl"}, "about": "Each species is calculated as one uncharged molecule in vacuum, in its lowest form found, whatever its form in a real solid, liquid or vapour. Molecules are chosen to fill series, and some have never been made.", "series": ["Loss of L from AlMeCl2L as a neutral molecule, in the gas"], "method": {"program": "The DFT code, in Gaussian basis sets, with all electrons and scalar relativity (X2C).", "structures": "Shapes, conformers and spins were searched with the learned potential OrbMol-v2. The lowest few of each spin were then relaxed in PBE0-D3(BJ), which also gave the harmonic vibrations. That used x2c-TZVPPall on C and H, and the energies' basis on other atoms.", "energies": "Single points on those structures, each with a search for lower electronic states, in x2c-TZVPPall (quadruple zeta from K on) with added diffuse functions, and with no counterpoise correction. Open shells are unrestricted, and so is a singlet where that lowers it. Each species has the spin that is lowest in ωB97M-V, which is the main method. ωB97M(2) is a double hybrid.", "CCSD(T)": "On restricted Hartree–Fock orbitals, in x2c-TZVPPall, plus MP2's change on going to x2c-QZVPPall with added diffuse functions. Hf to Hg instead have cc-pwCVTZ-PP and cc-pwCVQZ-PP, with core potentials. The valence is correlated, with any shells just under it, and the rest is frozen. It isn't extrapolated to a complete basis.", "thermal_terms": "An ideal gas at 1 bar, of rigid rotors with PBE0-D3(BJ)'s unscaled harmonic vibrations. The entropy of modes under about 100 cm⁻¹ is damped by Grimme's formula. Only one conformer counts, so entropies and free energies of floppy molecules are rough. All the methods share these terms, and the spin–orbit shift.", "charges_and_bond_orders": "Intrinsic charges and spin populations come from the DFT code's own form of intrinsic atomic orbitals, and bond orders are Wiberg–Mayer indices in similar orbitals.", "spin_orbit_coupling": "Only degenerate radicals' first-order lowering is counted, from their PBE0 orbitals, or for a free atom from the DFT code's built-in PBE atom."}, "check_against_measurements": "On 25 measured binding enthalpies of neutral ligands (mostly CO on transition metals, and amines and ethers on group 13), ωB97M-V is off by a mean of 13 kJ/mol (12%), and misses the marks that were set beforehand. Its changes between like molecules are 52% off, and 23 of the 27 clear ones have the right sign. The other methods' mean errors are PBE0-D3(BJ) 14% (a miss), r²SCAN-D4 17% (a miss), ωB97M(2) 27% (a miss), CCSD(T) 9.9% on 18. CCSD(T)'s leaves out 2 cases with a free Cu atom or opposed spins, withheld by a rule made after this check showed that such values can be far off.", "check_of_the_search": "Of 139 random reactions that were searched again, with 2.5 times the effort and other random starts, 0 of 263 species and 2 of 32 saddles came out over 4 kJ/mol lower. The largest fall in a barrier was 41 kJ/mol (13%). The reaction enthalpies moved by a mean of 0.1 kJ/mol (0.04%). That leaves out 1 whose repeat hadn't ended.", "products_less_reactants": {"enthalpy_at_298_K_kJ_per_mol": {"ωB97M-V": 34.4, "PBE0-D3(BJ)": 43.8, "r²SCAN-D4": 45.6, "ωB97M(2)": 36.5, "CCSD(T)": 34.6}, "agreement": "The 5 values agree on its sign. They span 11 kJ/mol, or 32% of ωB97M-V's.", "its_parts_kJ_per_mol": {"ωB97M-V electronic energy": 39.4, "spin–orbit shift": 0.0, "PBE0-D3(BJ) zero-point energy": -6.1, "heating to 298 K": 1.2}, "PBE0-D3(BJ)_entropy_at_298_K_J_per_mol_K": 143, "ωB97M-V_Gibbs_energy_at_1_bar_kJ_per_mol": {"298 K": -8, "500 K": -38, "700 K": -67}, "D3(BJ)_dispersion's_part_of_PBE0's_value_kJ_per_mol": 7.0}, "the_broken_bond_in_PBE0-D3(BJ)": {"ligand": "CO", "distances_Å": {"Al–C": 2.211}, "bond_order": 0.44, "relaxed_force_constant_N_per_m": 50, "ligand's_intrinsic_charge_e": 0.22, "ligand's_Bader_charge_e": -0.03, "electronic_energy_to_part_the_unrelaxed_fragments_kJ_per_mol": 58, "their_relaxation_afterwards_kJ_per_mol": {"the rest": -10, "the ligand": 0}}, "ceilings_on_the_rate": {"method": "A rough ceiling, as no path was searched: the equilibrium constant, times the rate at which the two products would rejoin if every collision of hard spheres 5 Å across did so, and at most kT/h. A barrier to rejoining, a change of spin or the need to line up makes the real rate lower, perhaps by powers of ten. It's the forward rate alone, in the high-pressure limit, so a small molecule at a reactor's pressure can be far slower, and a surface far faster. The rates aren't checked against measurements, and an error of 10 kJ/mol changes one 8-fold at 300 °C. The methods share their entropies, whose error can be tenfold too, and isn't in the spread.", "200 °C": {"log10_of_the_rate_per_s": {"ωB97M-V": 13.0, "PBE0-D3(BJ)": 12.6, "r²SCAN-D4": 12.4, "ωB97M(2)": 13.0, "CCSD(T)": 13.0}, "spread_across_methods_in_powers_of_ten": 0.6, "at the cap that kT/h sets": ["ωB97M-V", "ωB97M(2)", "CCSD(T)"]}, "300 °C": "In every method it's at the cap that kT/h sets, 10^13.1 per s, so the energies don't limit it.", "400 °C": "In every method it's at the cap that kT/h sets, 10^13.1 per s, so the energies don't limit it."}, "species": [{"species": "AlMeCl2(CO)", "name": "carbonyldichloro(methyl)aluminium", "formula": "C2H3AlCl2O", "spin": "singlet", "starts_relaxed": {"by the learned potential": 32, "by DFT, until clearly higher": 2}, "in_PBE0-D3(BJ)": {"bonds_to_the_centre": [{"ligand": "Me", "count": 1, "distances_Å": {"Al–C": 1.933}, "bond_order": 0.81, "relaxed_force_constant_N_per_m": 244, "ligand's_intrinsic_charge_e": -0.37}, {"ligand": "Cl", "count": 2, "distances_Å": {"Al–Cl": 2.117}, "bond_order": 0.84, "relaxed_force_constant_N_per_m": 223, "ligand's_intrinsic_charge_e": -0.4}, {"ligand": "CO", "count": 1, "distances_Å": {"Al–C": 2.211}, "bond_order": 0.44, "relaxed_force_constant_N_per_m": 50, "ligand's_intrinsic_charge_e": 0.22}], "angles_degrees": {"C–Al–C": [104], "C–Al–Cl": [93, 120], "Cl–Al–Cl": [115]}, "centre's_charge_e": {"intrinsic": 0.96, "Bader": 2.38}, "dipole_moment_D": 3.17, "highest_filled_level_eV": -8.49, "orbital_gap_eV": 5.99, "zero_point_energy_kJ_per_mol": 121.2, "entropy_at_298_K_J_per_mol_K": 398, "strongest_harmonic_infrared_bands_[cm⁻¹,km/mol]": [[536, 101], [667, 51], [691, 78], [701, 97], [2297, 141]], "atoms_Å": "Al 0.000 0.000 0.000; C 0.602 -0.267 1.817; H 1.328 0.504 2.087; H -0.220 -0.201 2.534; H 1.095 -1.234 1.943; Cl 1.229 -0.579 -1.624; Cl -1.430 1.498 -0.443; C -1.440 -1.644 -0.336; O -2.182 -2.441 -0.585"}}, {"species": "AlMeCl2", "name": "dichloro(methyl)aluminium", "formula": "CH3AlCl2", "spin": "singlet", "starts_relaxed": {"by the learned potential": 24, "by DFT, until clearly higher": 3}, "in_PBE0-D3(BJ)": {"bonds_to_the_centre": [{"ligand": "Me", "count": 1, "distances_Å": {"Al–C": 1.927}, "bond_order": 0.84, "relaxed_force_constant_N_per_m": 249, "ligand's_intrinsic_charge_e": -0.35}, {"ligand": "Cl", "count": 2, "distances_Å": {"Al–Cl": 2.09}, "bond_order": 0.95, "relaxed_force_constant_N_per_m": 259, "ligand's_intrinsic_charge_e": -0.37}], "angles_degrees": {"C–Al–Cl": [121, 122], "Cl–Al–Cl": [116]}, "centre's_charge_e": {"intrinsic": 1.09, "Bader": 2.35}, "dipole_moment_D": 2.06, "highest_filled_level_eV": -8.89, "orbital_gap_eV": 7.95, "zero_point_energy_kJ_per_mol": 101.7, "entropy_at_298_K_J_per_mol_K": 343, "strongest_harmonic_infrared_bands_[cm⁻¹,km/mol]": [[421, 20], [569, 106], [664, 36], [701, 89], [720, 125]], "atoms_Å": "Al 0.000 0.000 0.000; C -1.059 0.596 1.495; H -0.999 -0.094 2.337; H -2.108 0.681 1.201; H -0.736 1.586 1.824; Cl 0.456 1.287 -1.582; Cl 0.739 -1.949 -0.143"}}, {"species": "CO", "name": "carbon monoxide", "formula": "CO", "smiles": "[C-]#[O+]", "spin": "singlet"}], "run_times": ["search over shapes, conformers and spins, with the learned potential OrbMol-v2, 3 runs (2 to 9 atoms): 11 to 37 s each on 4 vCPUs (AMD EPYC, Intel Xeon).", "PBE0-D3(BJ) relaxations and vibrations, in the DFT code, 3 runs (2 to 9 atoms): 6 to 104 s each on 4 vCPUs (AMD EPYC).", "single points in four functionals, with PBE0's charges and bond orders, in the DFT code, 3 runs (2 to 9 atoms): 9 to 56 s each on 4 vCPUs (AMD EPYC).", "CCSD(T) in a triple-zeta basis, and MP2 in a quadruple-zeta one, in the DFT code (9 atoms): 29 s on 16 vCPUs (AMD EPYC).", "CCSD(T) in a triple-zeta basis, and MP2 in a quadruple-zeta one, in the DFT code (7 atoms): 20 s on 8 vCPUs (AMD EPYC).", "CCSD(T) in a triple-zeta basis, and MP2 in a quadruple-zeta one, in the DFT code (2 atoms): 3 s on 4 vCPUs (AMD EPYC).", "PBE0-D3(BJ) single points of the two unrelaxed fragments, in the DFT code (7 atoms): 8 s on 4 vCPUs (AMD EPYC)."]}